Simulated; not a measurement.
{"formula": "Sr3Zn2Ga4", "space_group": "C2/m", "property": "relaxed structure and formation energy", "method": {"name": "r²SCAN", "program": "dft", "known_error": "On alloys and other crystals with few anions or none in our tests, it missed measured formation enthalpies by 0.05 eV per atom and volumes by 1.5% on average. Its competing phases and elements may have used any of our builds. Put on one zero, their energies agreed within 0.13 meV per atom in nine of ten, but about one magnetic run in fifty ended in another state."}, "notes": ["A learned potential took the relaxation's first steps, and DFT finished it. No distortion of lower symmetry was looked for, except any that an order of spins or orbitals brings, so the crystal may be unstable against one.", "The hull is built from a list of measured and predicted phases of these elements, in the same method. Most of those were relaxed by a learned potential and then loosely by DFT, which in a few left the potential's cell as it was.", "The states at the Fermi level are averaged over about 0.1 eV.", "A label such as Sr1 counts that element's sites, in the structure's order.", "The formation energy is relative to fcc Sr (ferromagnetic in r²SCAN, unlike the real metal; the moments lower that metal by about 8 meV per Sr atom), hcp Zn and α-Ga.", "Our list of phases has no other structure of this formula, so none was compared."], "structure": {"cell": {"a": 11.955, "b": 4.368, "c": 8.893, "beta": 98.14}, "sites": [["Sr", "2a", 0, 0, 0], ["Sr", "4i", 0.3314, 0, 0.3315], ["Zn", "4i", 0.3904, 0, 0.7223], ["Ga", "4i", 0.0565, 0, 0.3938], ["Ga", "4i", 0.2806, 0, 0.9484]], "relaxed_in": "r²SCAN", "before_relaxation": {"source": "a calculated one from the Alexandria database", "space_group": "C2/m", "cell": {"a": 11.728, "b": 4.511, "c": 8.956, "beta": 102.35}, "sites": [["Sr", "2a", 0, 0, 0], ["Sr", "4i", 0.3325, 0, 0.3328], ["Zn", "4i", 0.3892, 0, 0.7199], ["Ga", "4i", 0.0569, 0, 0.3934], ["Ga", "4i", 0.28, 0, 0.9461]]}}, "values": {"formation_energy_eV_per_atom": -0.47, "energy_above_hull_meV_per_atom": 15, "cohesive_energy_eV_per_atom": 2.66, "band_gap_eV": 0.0, "states_at_fermi_level_per_eV_per_atom": 0.6, "unenhanced_sommerfeld_coefficient_mJ_per_K2_per_mol_of_atoms": 1.41, "density_g_per_cm3": 4.86, "volume_Å3_per_atom": 25.54, "magnetic_order": "none", "dimensions_of_bonding": 3, "is_polar": false, "nearest_neighbours_Å": {"Ga–Ga": 2.47, "Zn–Ga": 2.53, "Sr–Ga": 3.38}, "neighbours": {"Sr1": "8 Ga (4 at 3.39, 2 at 3.45 and 2 at 3.47 Å) and 4 Zn at 3.42 Å", "Sr2": "8 Ga at 3.38 to 3.45 Å and 4 Zn (2 at 3.42, 1 at 3.43 and 1 at 3.45 Å)", "Zn": "3 Ga (2 at 2.53 and 1 at 2.55 Å) and 6 Sr (4 at 3.42, 1 at 3.43 and 1 at 3.45 Å)", "Ga1": "1 Ga at 2.47 Å, 2 Zn at 2.53 Å and 6 Sr (3 at 3.41, 2 at 3.45 and 1 at 3.47 Å)", "Ga2": "2 Ga at 2.52 Å, 1 Zn at 2.55 Å and 6 Sr at 3.38 to 3.45 Å"}, "lowest_mixture_of_other_formulas": [{"formula": "SrZnGa", "space_group": "Imm2", "share_of_atoms": 0.667, "formation_energy_eV_per_atom": -0.426, "structure_is_from": "OQMD"}, {"formula": "SrGa2", "space_group": "P6/mmm", "share_of_atoms": 0.333, "formation_energy_eV_per_atom": -0.602, "structure_is_from": "the Materials Project"}], "energy_above_that_mixture_meV_per_atom": 15}, "notes_on_the_results": {"notes": ["No moments survive from a start with parallel spins."]}, "run_times": {"relaxation_and_ground_state": ["The learned potential PET-MAD, first guess at the structure, which DFT may not use (9 atoms): 13 s on 4 vCPUs (AMD EPYC).", "r²SCAN single point, 2 runs (9 atoms): 10 s (162 k-points, light settings) and 21 s (50 k-points, spin-polarised) on 4 vCPUs (AMD EPYC).", "r²SCAN single point, 2 runs (9 atoms): 8 s (162 k-points, spin-polarised, light settings) and 11 s (432 k-points) on 16 vCPUs (AMD EPYC).", "r²SCAN relaxation (9 atoms, 200 k-points, 8 steps): 18 s on 16 vCPUs (AMD EPYC).", "r²SCAN single point with band energies (9 atoms, 200 k-points, bands at 264 k-points): 22 s on 16 vCPUs (AMD EPYC).", "Together these used 19 vCPU-minutes."]}}